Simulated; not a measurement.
{"formula": "Cu2Mn2O7", "space_group": "C2/c", "property": "Bader charges", "method": {"name": "r²SCAN+U (U = 3 eV on Cu and 1.7 eV on Mn), with Bader's analysis of the density", "program": "our DFT code", "known_error": "In our tests on over 100 crystals, our DFT code's and VASP's mean charges of an element differed by 0.01 e in the median, and by about 0.3 e at most, in perchlorates, where our DFT code's match a calculation with all the electrons."}, "notes": ["Sites are numbered by element in the order of the structure's list, and are given only where an element's atoms differ by 0.05 e or more.", "A Bader charge is not an oxidation state: in a salt it's usually smaller, and in an alloy it also counts how the atoms share the space.", "Our own script averages the atoms' charges, and gives any maximum of the density on a bond between two like atoms of a non-metal or metalloid to those atoms.", "The remaining notes are on the crystal's structure and ground state.", "In our tests on ten oxides and oxychlorides of divalent Cu, the gap in r²SCAN with a U missed measured ones by 0.4 eV on average, and was from 1.0 too narrow to 0.4 too wide.", "r²SCAN+U can choose the wrong magnetic order, or give one to a crystal that really has none.", "Where Cu is beyond divalent, the gap and the moments can be false: r²SCAN with a U gave both to LaCuO₃, whose films are paramagnetic metals (Wang et al., arXiv:2504.07369, 2025)."], "values": {"mean_charges_e": {"Cu": 1.28, "Mn": 2.02, "O": -0.94}, "charges_of_unlike_sites_e": {"O1": -0.96, "O2": -0.94, "O3": -1.0, "O4": -0.89}, "mean_basin_volumes_Å3": {"Cu": 10.3, "Mn": 7.6, "O": 14.4}}, "structure": {"cell": {"a": 7.239, "b": 8.146, "c": 9.927, "beta": 111.17}, "sites": [["Cu", "8f", 0.2074, 0.0704, 0.4908], ["Mn", "8f", 0.2437, 0.2612, 0.7946], ["O", "4e", 0, 0.6751, 0.25], ["O", "8f", 0.1276, 0.0827, 0.1063], ["O", "8f", 0.2177, 0.2538, 0.3654], ["O", "8f", 0.295, 0.0895, 0.8854]], "relaxed_in": "r²SCAN+U (U = 3 eV on Cu and 1.7 eV on Mn)", "starting_structure": "a guess, made by putting other elements into another crystal's structure, and relaxing or resizing it with learned potentials"}, "ground_state": {"method": "r²SCAN+U", "program": "our DFT code", "energy_above_hull_meV_per_atom": 231, "magnetic_order": "antiferromagnetic"}, "run_times": {"this_property": ["Our DFT code, r²SCAN+U single point with Bader charges (44 atoms, 72 k-points, spin-polarised): 96 s on 16 vCPUs (AMD EPYC)."]}}